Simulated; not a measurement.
{"formula": "BiNiIrO6", "space_group": "P4_2nm", "property": "Mössbauer parameters", "of": {"nucleus": "193Ir"}, "method": {"name": "r²SCAN", "program": "dft", "known_error": "These runs use the DFT code's usual PAW data, as the ground state did."}, "notes": ["The hyperfine field rests on the calculated magnetic order, leaves out its orbital and dipolar parts, which can be as large, and isn't given as a value. It has hardly been tested at this nucleus, and may be several times off.", "Spin–orbit coupling is left out, which can move the gradients at and beside Bi and Ir. In our tests it moved some heavy elements' by next to nothing, and Bi's in Bi₂Se₃ by over half.", "The gradients are those of the magnetic state, whose order, uneven filling of the orbitals or slight distortion can give a site a gradient or an asymmetry that the structure's symmetry forbids.", "The gradient at Ir depends on how its open d shell is filled, which spin–orbit coupling, left out here, can change. In our tests on four salts of Fe with nearly degenerate d orbitals, the splittings were mostly 1.6 to 3 times too large.", "The remaining notes are on the crystal's structure and ground state.", "The magnetic orders were compared without spin–orbit coupling, which is strong on Ir, and can change which is lowest.", "r²SCAN+U can choose the wrong magnetic order, or give one to a crystal that really has none."], "caution": "The crystal's structure or ground state is in some doubt; see the notes after the results.", "values": {"sites": {"Ir": {"isomer_shift_mm_per_s": 0.1, "quadrupole_splitting_mm_per_s": 2.88, "Vzz_1e21_V_per_m2": 18.3, "asymmetry": 0.33, "Vzz_axis": "at right angles to c (towards a neighbouring O)", "contact_hyperfine_field_T": null}}}, "structure": {"cell": {"a": 4.68, "c": 9.576}, "sites": [["Bi", "2a", 0, 0, 0], ["Ni", "2a", 0, 0, 0.3307], ["Ir", "2a", 0, 0, 0.6668], ["O", "4c", 0.18, 0.18, 0.503], ["O", "4c", 0.1938, 0.1938, 0.8176], ["O", "4c", 0.2079, 0.2079, 0.171]], "relaxed_in": "r²SCAN+U (U = 2.4 eV on Ni)", "starting_structure": "a calculated one from the Alexandria database"}, "ground_state": {"method": "r²SCAN+U", "program": "dft", "energy_above_hull_meV_per_atom": 9, "magnetic_order": "antiferromagnetic"}, "notes_on_the_results": {"notes": ["The parameters are for atoms at rest. Velocities are for the γ ray of 73 keV. They are calculated without the U, on the structure and in the magnetic order that r²SCAN+U gave. The splitting has the sign of eQVzz, for the ground level's tabulated quadrupole moment Q of +751 mb (Stone, IAEA, INDC(NDS)-0833, 2021).", "At Ir the calculation gives a contact hyperfine field of size 59.1 T.", "By Löwdin's projections in the DFT code, Ir's d orbitals hold 6.70 electrons, and dxy + dx²−y² − (dxz + dyz)/2 − dz² is +0.30, with z along the axis of Vzz. These counts move charge from anions to cations, so they compare only between sites with like neighbours, and to about 0.03 electron. A positive imbalance makes Vzz more positive, but uneven p orbitals, which aren't counted, often outweigh it.", "The isomer shift is against Ir metal, from the density at the nucleus by a straight line that is fitted to the measured shifts of 7 sites. So few sites make the known error itself unsure, and five of them are complex ions, which we calculated in salts of our own choice.", "The remaining notes are on the crystal's structure and ground state.", "The electrons with a U may settle in several states, and this is the lowest that a search found in this cell.", "The crystal has moments on Ir, which has no U, and in our tests on such compounds the gap in r²SCAN+U was typically a third of HSE06's.", "We don't give the band gap with spin–orbit coupling, which is in doubt."]}, "run_times": {"this_property": ["r²SCAN single point with electric field gradients (36 atoms, 100 k-points, spin-polarised): 5.1 min on 4 vCPUs (Intel Xeon).", "r²SCAN single point (36 atoms, 32 k-points, spin-polarised): 83 s on 4 vCPUs (AMD EPYC).", "r²SCAN single point, 2 runs (36 atoms, 100 k-points, spin-polarised): 82 to 86 s each on 16 vCPUs (AMD EPYC).", "Together these used 71 vCPU-minutes."]}}